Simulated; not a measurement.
{"formula": "Y4NiZn", "space_group": "F-43m", "property": "optical response and colour of a metal", "method": {"name": "r²SCAN", "program": "dft", "known_error": "In our tests on 21 metals, its reflectance near 633 nm missed the measured one by 4 percentage points in the median, but by 19 to 28 in copper, TiN and AuAl₂, and in an earlier test by 38 in VN."}, "notes": ["The spectrum is that of independent particles, without local fields or spin–orbit coupling. The free electrons' damping isn't calculated, but taken as 0.1 eV. The transitions between bands are smeared by 0.1 eV, and their lifetimes, which would smooth peaks and dips, are left out.", "A reflectance is a flat surface's at normal incidence, and the colour is that of its mirror reflection in daylight. They and ε are means over polarisations. The film is free-standing and has that mean ε, and the sunlight is AM1.5G. The sphere is far smaller than the wavelength, and a value for a range is a mean over photon energy. The dip is the lowest clear local minimum from 390 to 750 nm, and its place is only rough.", "The lowest plasmon is taken as the first energy at which ε₁ rises through zero with an ε₂ under 2, or under 5 if that zero is sharp. The strongest peak of energy loss can lie far higher. Over 8 eV ε₁ often grazes zero, so the plasmon can be many eV wide, and another zero could have counted. Its energy hasn't been tested against measurement."], "values": {"unscreened_plasma_energy_of_free_electrons_eV": 1.71, "lowest_plasmon_eV": 12.68, "interband_onset_eV": null, "reflectance_percent": {"450 nm": 58, "550 nm": 57, "633 nm": 55, "650 nm": 54}, "permittivity_at_633_nm": {"ε1": 0.81, "ε2": 22}, "dip_in_reflectance": {"wavelength_nm": 690, "reflectance_percent": 53}, "interband_ε2": {"0.5 eV": 63, "0.75 eV": 41, "1 eV": 32, "1.25 eV": 26, "1.5 eV": 23, "2 eV": 22, "3 eV": 10, "5 eV": 5.9}, "colour_CIELAB": {"L*": 80, "a*": 0, "b*": -2, "C*": 2}, "sunlight_absorbed_by_an_opaque_piece_percent": 42, "daylight_through_a_10_nm_film_percent": 22, "absorption_of_a_small_sphere_in_water_um2_per_um3": {"400 to 700 nm": 17, "700 to 1350 nm": 5.7}, "mean_interband_ε2_from_800_to_2500_nm": 35}, "structure": {"cell": {"a": 13.332}, "sites": [["Y", "16e", 0.1025, 0.1025, 0.1025], ["Y", "24f", 0.3136, 0, 0], ["Y", "24g", 0.5589, 0.25, 0.25], ["Ni", "16e", 0.8932, 0.8932, 0.8932], ["Zn", "16e", 0.3269, 0.3269, 0.3269]], "relaxed_in": "r²SCAN", "starting_structure": "a calculated one from the Alexandria database"}, "ground_state": {"method": "r²SCAN", "program": "dft", "energy_above_hull_meV_per_atom": 18, "magnetic_order": "none"}, "notes_on_the_results": {"notes": ["The mean ε₁ first rises through zero at 1.19 eV, but with an ε₂ of 27 that is too damped to count as a plasmon. The lowest zero that is sharp, or has little loss, is the plasmon at 12.68 eV.", "Up to 8 eV, the mean ε₂ of the transitions between bands has a local peak of 6.9 at 5.5 eV. It is already over 1 at 0.3 eV, the lowest energy that is looked at, so no onset is given. A clear window, in which it stays under 1 just above the plasmon, is looked for only where the plasmon lies under 5 eV.", "The absorption of a small sphere of it in water has no strong, clear peak between 0.5 and 5 eV, but rises to 78 μm² per μm³ by 5 eV. The sphere's plasmon needs ε₁ near −3.5 and a small ε₂."]}, "run_times": {"this_property": ["r²SCAN single point with independent-particle optics (24 atoms, 5×5×5 k-mesh, 413 bands, k·p interpolation between the k-points): 7.8 min on 4 vCPUs (Intel Xeon)."]}}